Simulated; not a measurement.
{"formula": "Ba3Cr2H12", "space_group": "P-3m1", "property": "magnetic ordering temperature, exchange couplings and magnons", "method": {"name": "r²SCAN fit to collinear orders' energies, with a classical Monte Carlo", "program": "The DFT code and UppASD 6.0.2", "known_error": "On insulators in our tests, it came within a quarter of the measured ordering temperature for 8 of 17, and was mostly too high."}, "notes": ["These values belong to the calculated collinear order, which may well not be the real one, and another order would have others.", "The couplings are from the energies of collinear orders, with the relaxed crystal held. 13 runs were made, in cells of up to 34 atoms. The k-meshes have 24 to 75 points.", "The model leaves out anisotropy, which can hold a collinear order against a small gain.", "The Curie–Weiss temperature is much rougher than an ordering temperature, and can have the wrong sign where couplings compete.", "A coupling's neighbours are the number of such pairs that an atom of its first site has, on average.", "With the same couplings, quantum spins S would have mean-field and Curie–Weiss temperatures (S + 1)/S times as large as these classical ones.", "For Cr, Mn, Fe and Ni, r²SCAN's couplings are about 1.2 to 2.2 times too strong (judging by Alaei et al., arXiv:2504.15764). Classical spins order too low, which partly hides that in the temperature.", "The remaining notes are on the crystal's structure and ground state.", "r²SCAN can choose the wrong magnetic order, or give one to a crystal that really has none."], "caution": "Some of these results are doubtful; see the notes after them.", "values": {"neel_temperature_K": null, "mean_field_temperature_K": null, "curie_weiss_temperature_K": 2.4, "model_keeps_the_order": false, "magnon_bandwidth_meV": null, "mean_spins_with_what_they_induce_μB": {"Cr": 3.0}, "chief_couplings": [{"pair": "Cr–Cr", "distance_Å": 5.43, "neighbours": 3, "spins": "parallel", "J_meV": 0.94}, {"pair": "Cr–Cr", "distance_Å": 5.45, "neighbours": 6, "spins": "parallel", "J_meV": -0.1}, {"pair": "Cr–Cr", "distance_Å": 5.69, "neighbours": 3, "spins": "opposed", "J_meV": -0.27}, {"pair": "Cr–Cr", "distance_Å": 7.69, "neighbours": 3, "spins": "parallel", "J_meV": -0.24}, {"pair": "Cr–Cr", "distance_Å": 7.88, "neighbours": 3, "spins": "opposed", "J_meV": 0.0}, {"pair": "Cr–Cr", "distance_Å": 9.17, "neighbours": 2, "spins": "opposed", "J_meV": -0.01}]}, "structure": {"cell": {"a": 5.447, "c": 9.171}, "sites": [["Ba", "1a", 0, 0, 0], ["Ba", "2d", "1/3", "2/3", 0.3636], ["Cr", "2d", "1/3", "2/3", 0.7588], ["H", "6i", 0.1877, 0.8123, 0.6435], ["H", "6i", 0.4859, 0.5141, 0.8611]], "relaxed_in": "r²SCAN", "starting_structure": "a guess, made by putting other elements into another crystal's structure, and relaxing or resizing it with learned potentials"}, "ground_state": {"method": "r²SCAN", "program": "dft", "energy_above_hull_meV_per_atom": 11, "magnetic_order": "antiferromagnetic"}, "notes_on_the_results": {"notes": ["They are fitted to E = −Σ J e·e over pairs of unit vectors, so a positive J favours parallel spins. There are 6 couplings, out to 9.2 Å, which take in those of longer bonds. The fit misses the energies by 0.00 meV per spin, where those energies span 2.9 meV per spin.", "All of one atom's couplings add up to: Cr +2.31 meV. In such a sum each counts as positive where it favours this order. In the model, parallel spins lie 0.84 meV per spin above this order, with the structure held.", "Cooled in UppASD, the model ends in a spiral or canted state, 0.05 meV per spin below this order. That gain is 4.3% of the cooled state's energy. In that state the Cr–Cr pairs at 5.43 Å that are parallel in this order have a mean cosine of +0.78, and the Cr–Cr pairs at 7.69 Å that are parallel in this order have a mean cosine of +0.23.", "In a classical Monte Carlo (UppASD) the cooled state orders at 2.7 K, against 9.3 K in mean field. Since that state isn't the collinear order that was calculated, neither of its temperatures is given as a value.", "The remaining notes are on the crystal's structure and ground state.", "Without a U, the gap in r²SCAN of a compound with moments on an open d shell can be several times too narrow."]}, "run_times": {"this_property": ["r²SCAN single point, 11 runs (34 atoms, spin-polarised): from 7 s to 17 s (both of those: 36 k-points) on 16 vCPUs (Intel Xeon), summing to 2.2 min.", "r²SCAN single point, 2 runs (17 atoms, 75 k-points, spin-polarised): 10 to 15 s each on 4 vCPUs (Intel Xeon).", "UppASD, classical Heisenberg Monte Carlo temperature scan with the model's ground state (4 spins and 40 couplings per cell, supercells of some thousands of spins): 28 s on 16 vCPUs (Intel Xeon).", "Together these used 44 vCPU-minutes."]}}